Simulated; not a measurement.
{"formula": "Tl3Sc2PuTe6", "space_group": "C2/m", "property": "altermagnetism and spin splitting", "method": {"name": "r²SCAN+rVV10", "program": "dft", "known_error": "Its classing of a given order agreed with a second analysis for all 137 antiferromagnets in our tests, so it is as sure as the calculated order and structure."}, "notes": ["These values belong to the calculated collinear order, which may well not be the real one, and another order would have others.", "The values leave out spin–orbit coupling.", "The remaining notes are on the crystal's structure and ground state.", "A partly filled 5f shell has several states in r²SCAN, and a calculation can end in one that is up to 0.1 eV per atom above the lowest, with another gap and another ranking of the magnetic orders.", "The moments on plutonium are the spins alone, without the orbital moment, which opposes the spin and is usually as large or larger. The real moments on plutonium, and their order, may be quite different, or they may vanish. With five 5f electrons plutonium's real moment is about 1 μB at most, and with six it is zero, so a larger spin here doesn't mean a larger real moment.", "r²SCAN+rVV10 can choose the wrong magnetic order, or give one to a crystal that really has none."], "caution": "The crystal's structure or ground state is in some doubt; see the notes after the results.", "structure": {"cell": {"a": 7.506, "b": 12.994, "c": 8.391, "beta": 107.35}, "sites": [["Tl", "2a", 0, 0, 0], ["Tl", "4g", 0, 0.34, 0], ["Sc", "4h", 0, 0.1678, 0.5], ["Pu", "2d", 0, 0.5, 0.5], ["Te", "4i", 0.2178, 0, 0.7053], ["Te", "8j", 0.2456, 0.3249, 0.7109]], "relaxed_in": "r²SCAN+rVV10", "starting_structure": "a calculated one from the Alexandria database"}, "values": {"is_altermagnet": false, "largest_spin_moment_within_a_sphere_μB": 4.98}, "ground_state": {"method": "r²SCAN+rVV10", "program": "dft", "energy_above_hull_meV_per_atom": 4, "magnetic_order": "antiferromagnetic", "kind_of_order_is_decided_in_this_method": false}, "notes_on_the_results": {"notes": ["In the calculated order, spins are opposed in 2/3 of the Pu–Pu pairs at 7.50 Å and in none at 8.39 Å. The real crystal's pattern can be another.", "It isn't an altermagnet, since a translation takes one spin's atoms to the other's, which makes the two spins' bands the same at every k-point. None of the orders that were searched is one.", "The remaining notes are on the crystal's structure and ground state.", "The magnetic order is undecided, since the states that were compared may fill their orbitals differently.", "In its magnetic order, a distortion strains the crystal by up to 0.3%, which is averaged out in the structure that is given.", "The ground state's band edges weren't searched for again with spin–orbit coupling, so its gap with that may be too wide.", "In r²SCAN+rVV10, a gap as narrow as this crystal's is often half the real one, or less."]}}